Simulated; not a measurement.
{"title": "A matched pair for the selective deposition of Ru: Ru(EtCp)₂, with SiMe(NMe₂)₃ as the inhibitor, on TiN(100) and on Si₃N₄", "precursor": "Ru(EtCp)₂ [bis(ethylcyclopentadienyl)ruthenium]", "inhibitor": "SiMe(NMe₂)₃ [tris(dimethylamino)(methyl)silane]", "series": ["Selective deposition: Ru(EtCp)₂ [bis(ethylcyclopentadienyl)ruthenium], after each inhibitor, on two surfaces. The first is bare TiN(100), and the second is amorphous Si₃N₄ with 4.3 NH₂ and 4.3 NH per nm²"], "method": "Plane-wave PAW DFT, on periodic slabs. Learned potentials quenched any glass and proposed the poses and paths, and r²SCAN+rVV10 refined the lowest, so it gives the structures, bond lengths and charges. The other functionals' energies are single points on those structures, with hybrids only where the slab has a gap. A lower pose or path may exist, and only a few sorts of first reaction were searched. On a layer those were up to three sorts at what is left of the surface, and one attack on the inhibitor.", "known_errors": "Such calculations failed our test of whether they predict a measured selectivity. A kinetic rule, which we fixed beforehand, turned their energies into a call of growth on one surface, on the other, or with no selectivity. It was right for 22 of 50 published cases (44%), where always saying “no selectivity” is right for 25. Of the 25 selective cases it got 6 and had 3 backwards, and it called 9 of the other 25 selective. Where all the functionals agreed it was right for 19 of 38. On 24 further cases it got 11, as does that same guess. This tests the slabs, the energies and that rule together, and says nothing of any one energy's accuracy. The simpler comparisons of rates that are given here weren't tested themselves, and neither they nor the methods' agreement should be read as a forecast of whether or where a film grows. Each surface is one small, ideal patch, which is taken to stay as it is. A rate is that of the most reactive site that was found, however scarce, so a face with few such sites can seem as reactive as one with many. Steps, grain boundaries, dirt, later reactions, the precursor's decomposition in the gas and the growth of nuclei are left out, so a ratio of first steps' rates isn't a film's selectivity. This method's transition states missed our check against measurements: r²SCAN+rVV10 put 18 of 19, mostly of small molecules on silicon and metals, lower against the gas than experiments do, and was off by 0.38 eV on average (76% of their mean size, or 3.7 decades in a rate at 250 °C), and rev-vdW-DF2 by 0.30 eV (59%). A second check judged r²SCAN+rVV10's mean errors by pass marks that we fixed beforehand. Its measurements are mostly of small molecules, and its desorptions mostly of weakly bound ones, near 200 K. The 55 free-energy barriers to desorption from metals were 22% off, mostly too high, which passes, but is no better than guessing one value for all (rev-vdW-DF2 was 30% off, mostly too low, and misses). Without Au and Ag r²SCAN+rVV10's error is 32%, which would miss. The 31 on bare oxides and graphite were 18% off, which passes (rev-vdW-DF2 was 29% off, and misses). The 20 prefactors of desorption were 1.5 decades off, mostly too high, which only just passes, but is no better than guessing one value for all. The 16 free-energy barriers to a first reaction on metals were 26% off, mostly too low, which misses (rev-vdW-DF2 was 26% off, mostly too low, and misses). The 14 free-energy barriers to a layer's decomposition on metals were 51% off, mostly too high, which misses, and is no better than guessing one value for all (rev-vdW-DF2 was 50% off, and misses). The worst was four times too high, in a perfect layer that left its fragments no free site, and 3 more layers gave no value. The 10 chances that a precursor reacts at a collision were 4.2 decades off, too high in 8, which misses, and is no better than guessing one value for all (rev-vdW-DF2 was 4.0 decades off, too high in 8, and misses). About half of those references are our estimates from the dose that saturates a face, whereas the calculation is for its best site. The 12 chances that H₂ or CH₄ reacts at a collision with a metal were 1.6 decades off, too high in 12, which passes (rev-vdW-DF2 was 1.0 decades off, too high in 10, and passes). The 43 full layers' densities were 27% off, which misses. On metals the outcome was right for 42 of 43 molecules that react on heating, and 18 of 27 that leave whole, which misses. Another 5 of its slowest cases hadn't ended. No rate was checked for a precursor of Mo, Ru or Hf, on a native oxide, or for any precursor on a layer. The Si₃N₄ slab isn't in its lowest form. The values here count from the slab as it was prepared, unless they say otherwise.", "definitions": "Energies are electronic ones, in eV, with no zero-point term. A binding energy, a top and a reaction energy count from the surface and the molecule apart, and are negative where they lie lower. A reaction's top is its highest saddle, or what stands in for one, and its products may lie higher still. Its barrier is that top above the whole molecule's bound state, as it's given. No barrier was searched between that state and the gas or a path's start, so the desorption barrier is taken as the binding's size. A reaction's values are those of the site where its path was followed, and its product may lie lower at another. A table of the fastest reaction's rates takes each method's own fastest at each temperature. But on a layer each reaction's way in from the gas was followed too, and gives the top where it's the harder step. A star marks what is bound to the surface, and ·H a molecule or ligand that has taken up a hydrogen.", "rates": {"about": "Rates are by transition-state theory, from each named method's energies on r²SCAN+rVV10's structures, with a value for each temperature. The spread is the range of the methods' logarithms. rev-vdW-DF2 and optB88-vdW are close kin, so their agreement shows little. Gases are ideal, with their translation, rigid rotation, symmetry number and spin. Calculated vibrations are r²SCAN+rVV10's harmonic ones, of the whole molecule and of the surface's light atoms that it engages. A small imaginary one counts as real, and any under 50 cm⁻¹ is raised to that. Estimated vibrations come from a rule of ours, which turns a gas's rigid motions into soft vibrations and is fitted to calculated ones, so their prefactors are only typical ones. On 919 calculated states, most of them outside that fit, it misses the free energy's thermal part by 12% on average (about 13-fold in a rate at 280 °C), and by far more with bulky ligands, so it's shifted to match a like calculated state where there is one. Every site is taken to cover 0.2 nm², to match the calculated one, to ignore its neighbours and to trap each molecule that strikes it while it's empty. Desorption follows from that by detailed balance. “At once” marks a constant over kT/h, about 10¹³ s⁻¹, where this theory fails and no spread is given. A reaction's rate is how fast an unreacted site is converted for good, if that were its only reaction. A product can fall back until its by-product leaves, or until a further step uses it up, which is assumed to take a second. Only the time that a site spends unreacted is counted, so a rate can exceed that step's. An H atom that splits off an arriving molecule on a metal is assumed not to return. The rate includes the wait for a molecule, so it can't exceed the collisions, and methods that all reach that limit may still differ on the barrier. Tunnelling, other conformers and a weakly bound molecule's free gliding are left out, so the spread isn't the whole error. These are single steps on an ideal face, and not rates of growth.", "celsius": [150, 250, 350], "pressures_Pa": {"precursor": 10, "inhibitor": 100}}, "surfaces": {"TiN(100)": {"is": "bare TiN(100)", "work_function_eV": {"r²SCAN+rVV10": 2.79}}, "Si₃N₄": {"is": "amorphous Si₃N₄ with 4.3 NH₂ and 4.3 NH per nm²", "note": "This is one patch of 1.2 nm² of one glass, whose sites differ from each other and from other patches'. Its top has tetrahedra that share an edge, which may be unusually reactive.", "slab's_band_edges_from_the_vacuum_eV": {"r²SCAN+rVV10": {"highest_filled": -4.53, "lowest_empty": -0.76}, "HSE06-D3(BJ)": {"highest_filled": -5.15, "lowest_empty": -0.75}}}}, "precursor_on_the_clean_surfaces": {"TiN(100)": {"cell": "1.16 nm², 104 atoms before the gas, 3×3 k-points and 510 eV", "doubts": ["Some of these results are doubtful; see the notes after them."], "whole_molecule": {"held_by": "no bond or hydrogen bond, going by distances", "shortest_distances_Å": {"its C to the face's Ti": 2.78}, "bader_charge_of_the_bound_molecule_e": -0.08, "binding_energy_eV": {"r²SCAN+rVV10": -1.09, "rev-vdW-DF2": -0.86, "optB88-vdW": -1.1, "spread": "0.24 eV (22%)"}, "vibrations": "calculated", "desorption": {"log10_prefactor_per_second_at_250_C": 17.9, "log10_rate_constant_per_second": {"r²SCAN+rVV10": [5.9, 8.2, 9.8], "rev-vdW-DF2": [8.6, 10.4, 11.6], "optB88-vdW": [5.8, 8.2, 9.7], "spread": [2.8, 2.2, 1.9]}}}, "fastest_reaction_by_r²SCAN+rVV10_at_250_C": {"equation": "Ru(EtCp)₂ → C₁₄H₁₇Ru* + H*, by C–H scission, on the face's metal atoms", "doubts": ["Some of these results are doubtful; see the notes after them."], "sort": "scission of one of its C–H bonds on the face's metal atoms", "lengths_at_its_top_Å": {"C–H, parting": 2.07}, "bader_charge_of_the_gas's_atoms_at_its_end_e": -1.14, "barrier_eV": {"r²SCAN+rVV10": 1.41, "rev-vdW-DF2": 1.35, "optB88-vdW": 1.31, "spread": "0.10 eV (7%)"}, "top_eV": {"r²SCAN+rVV10": 0.33, "rev-vdW-DF2": 0.49, "optB88-vdW": 0.21, "spread": "0.28 eV (85%)"}, "reaction_energy_eV": {"r²SCAN+rVV10": -0.68, "rev-vdW-DF2": -0.2, "optB88-vdW": -0.58, "spread": "0.48 eV (71%)"}, "vibrations": "calculated", "log10_prefactor_per_second_at_250_C": 13.2, "notes_on_the_results": {"doubts": ["By r²SCAN+rVV10 at 250 °C its H could return within a second, so its rate holds only if that H is carried off.", "On its path the molecule comes near its periodic image, so the values include that contact.", "Its reaction energy is that of a lower form of the product, to which no way was calculated."]}}, "log10_rate_of_the_fastest_reaction_per_site_per_second": {"r²SCAN+rVV10": [-3.4, -2.9, -2.6], "rev-vdW-DF2": [-5.3, -4.5, -3.9], "optB88-vdW": [-2.0, -1.8, -1.6], "spread": [3.3, 2.7, 2.3]}, "other_reactions": [{"equation": "Ru(EtCp)₂ → C₁₄H₁₇Ru* + H*, by C–H scission, with the H going to the face's N", "doubts": ["Some of these results are doubtful; see the notes after them."], "r²SCAN+rVV10": {"top_eV": -0.11, "reaction_energy_eV": -0.38}, "notes_on_the_results": {"doubts": ["At 250 °C its product mostly falls back.", "On its path the molecule comes near its periodic image, so the values include that contact."]}}, {"equation": "Ru(EtCp)₂ → Ru(EtCp)* + EtCp*", "r²SCAN+rVV10": {"top_eV": 1.11, "reaction_energy_eV": -1.98}}], "notes_on_the_results": {"doubts": ["The program warned of the electronic state or energy of the bound molecule (density in vacuum)."]}}, "Si₃N₄": {"cell": "1.16 nm², 105 atoms before the gas, 1×1 k-points and 510 eV", "doubts": ["Some of these results are doubtful; see the notes after them."], "whole_molecule": {"held_by": "no bond or hydrogen bond, going by distances", "shortest_distances_Å": {"its H to the face's Si": 2.65}, "bader_charge_of_the_bound_molecule_e": -0.01, "binding_energy_eV": {"r²SCAN+rVV10": -0.91, "rev-vdW-DF2": -0.8, "optB88-vdW": -1.08, "HSE06-D3(BJ)": -1.05, "ωB97M-V": -1.04, "spread": "0.28 eV (31%)"}, "vibrations": "calculated", "desorption": {"log10_prefactor_per_second_at_250_C": 17.6, "log10_rate_constant_per_second": {"r²SCAN+rVV10": [8.0, 9.8, 11.0], "rev-vdW-DF2": [9.3, 10.9, 12.0], "optB88-vdW": [6.0, 8.2, 9.7], "HSE06-D3(BJ)": [6.3, 8.5, 9.9], "ωB97M-V": [6.5, 8.6, 10.0], "spread": [3.3, 2.7, 2.3]}}}, "fastest_reaction_by_r²SCAN+rVV10_at_250_C": {"equation": "N–H* + Ru(EtCp)₂ → N–Ru(EtCp)* + EtCpH", "doubts": ["Some of these results are doubtful; see the notes after them."], "sort": "exchange of its EtCp with the face's N–H", "lengths_at_its_top_Å": {"N–H, parting": 1.43, "H–C, forming": 1.29, "Ru–N, forming": 2.11}, "barrier_eV": {"r²SCAN+rVV10": 2.53, "rev-vdW-DF2": 2.42, "optB88-vdW": 2.37, "HSE06-D3(BJ)": 2.73, "ωB97M-V": 3.03, "spread": "0.66 eV (26%)"}, "top_eV": {"r²SCAN+rVV10": 1.61, "rev-vdW-DF2": 1.62, "optB88-vdW": 1.29, "HSE06-D3(BJ)": 1.68, "ωB97M-V": 1.99, "spread": "0.70 eV (43%)"}, "reaction_energy_with_the_by_product_in_the_gas_eV": {"r²SCAN+rVV10": 1.74, "rev-vdW-DF2": 1.67, "optB88-vdW": 1.47, "HSE06-D3(BJ)": 1.69, "ωB97M-V": 1.82, "spread": "0.35 eV (20%)"}, "desorption_barrier_of_the_by_product_eV": {"r²SCAN+rVV10": 0.66, "rev-vdW-DF2": 0.56, "optB88-vdW": 0.74, "HSE06-D3(BJ)": 0.54, "ωB97M-V": 0.48, "spread": "0.26 eV (39%)"}, "vibrations": "calculated", "log10_prefactor_per_second_at_250_C": 12.3, "notes_on_the_results": {"doubts": ["A stretch of its way has no located saddle, and a higher one may lie there.", "A path with a saddle 0.18 eV lower was passed over, for its poorer product or its other stages."]}}, "log10_rate_of_the_fastest_reaction_per_site_per_second": {"r²SCAN+rVV10": [-20.0, -16.4, -14.0], "rev-vdW-DF2": [-20.1, -16.5, -14.1], "optB88-vdW": [-16.2, -13.4, -11.4], "HSE06-D3(BJ)": [-20.8, -17.1, -14.5], "ωB97M-V": [-24.4, -20.1, -17.0], "spread": [8.2, 6.7, 5.6]}, "notes_on_the_results": {"doubts": ["The bound molecule comes within 2.7 Å of its periodic image, so its energy includes that contact."]}}}, "inhibitor_on_the_clean_surfaces": {"TiN(100)": {"cell": "1.16 nm², 104 atoms before the gas, 3×3 k-points and 510 eV", "whole_molecule": {"held_by": "2 bonds between its N and the face's Ti", "shortest_distances_Å": {"its N to the face's Ti": 2.57}, "its_most_stretched_bond": "Si–N, by 4%", "bader_charge_of_the_bound_molecule_e": -0.09, "binding_energy_eV": {"r²SCAN+rVV10": -1.31, "rev-vdW-DF2": -1.0, "optB88-vdW": -1.25, "spread": "0.31 eV (24%)"}, "vibrations": "calculated", "desorption": {"log10_prefactor_per_second_at_250_C": 21.2, "log10_rate_constant_per_second": {"r²SCAN+rVV10": [7.0, 9.8, 11.6], "rev-vdW-DF2": [10.8, 12.8, "at once"], "optB88-vdW": [7.8, 10.4, 12.1], "spread": [3.8, 3.0, null]}}}, "fastest_reaction_by_r²SCAN+rVV10_at_250_C": {"equation": "SiMe(NMe₂)₃ → SiMe(NMe₂)₂* + NMe₂*", "doubts": ["Some of these results are doubtful; see the notes after them."], "sort": "scission of its Si–NMe₂ bond", "lengths_at_its_top_Å": {"Si–N, parting": 1.89}, "bader_charge_of_the_gas's_atoms_at_its_end_e": 0.13, "barrier_eV": {"r²SCAN+rVV10": 0.61, "rev-vdW-DF2": 0.56, "optB88-vdW": 0.59, "spread": "0.05 eV (8%)"}, "top_eV": {"r²SCAN+rVV10": -0.7, "rev-vdW-DF2": -0.44, "optB88-vdW": -0.66, "spread": "0.26 eV (37%)"}, "reaction_energy_eV": {"r²SCAN+rVV10": -1.24, "rev-vdW-DF2": -0.88, "optB88-vdW": -1.16, "spread": "0.36 eV (29%)"}, "vibrations": "calculated", "log10_prefactor_per_second_at_250_C": 11.9, "notes_on_the_results": {"doubts": ["By r²SCAN+rVV10 at 250 °C its product mostly falls back, so its rate rests on the assumed further step, and would be higher if that is quicker."]}}, "log10_rate_of_the_fastest_reaction_per_site_per_second": {"r²SCAN+rVV10": [-3.2, -6.0, -5.8], "rev-vdW-DF2": [-7.5, -9.2, -8.3], "optB88-vdW": [-4.2, -6.8, -6.4], "spread": [4.3, 3.2, 2.5]}, "other_reactions": [{"equation": "SiMe(NMe₂)₃ → C₇H₂₀N₃Si* + H*, by C–H scission, with the H going to the face's N", "r²SCAN+rVV10": {"top_eV": -0.22, "reaction_energy_eV": -0.41}, "notes_on_the_results": {"doubts": ["At 250 °C its product mostly falls back."]}}, {"equation": "SiMe(NMe₂)₃ → C₇H₂₀N₃Si* + H*, by C–H scission, on the face's metal atoms", "r²SCAN+rVV10": {"top_eV": 0.36, "reaction_energy_eV": -0.93}}]}, "Si₃N₄": {"cell": "1.16 nm², 105 atoms before the gas, 1×1 k-points and 510 eV", "whole_molecule": {"held_by": "1 hydrogen bond between its N and the face's H", "shortest_distances_Å": {"its N to the face's H": 2.19}, "bader_charge_of_the_bound_molecule_e": 0.0, "binding_energy_eV": {"r²SCAN+rVV10": -0.81, "rev-vdW-DF2": -0.7, "optB88-vdW": -0.95, "HSE06-D3(BJ)": -0.88, "ωB97M-V": -0.88, "spread": "0.25 eV (31%)"}, "vibrations": "calculated", "desorption": {"log10_prefactor_per_second_at_250_C": 18.4, "log10_rate_constant_per_second": {"r²SCAN+rVV10": [10.1, 11.7, 12.8], "rev-vdW-DF2": [11.4, 12.8, "at once"], "optB88-vdW": [8.4, 10.4, 11.6], "HSE06-D3(BJ)": [9.2, 11.0, 12.2], "ωB97M-V": [9.2, 11.0, 12.2], "spread": [3.0, 2.4, null]}}}, "fastest_reaction_by_r²SCAN+rVV10_at_250_C": {"equation": "N–H* + SiMe(NMe₂)₃ → N–SiMe(NMe₂)₂* + HNMe₂", "sort": "exchange of its NMe₂ with the face's N–H", "lengths_at_its_top_Å": {"N–H, parting": 1.76, "H–N, forming": 1.05, "Si–N, forming": 2.56}, "barrier_eV": {"r²SCAN+rVV10": 1.56, "rev-vdW-DF2": 1.48, "optB88-vdW": 1.51, "HSE06-D3(BJ)": 1.56, "ωB97M-V": 1.58, "spread": "0.10 eV (6%)"}, "top_eV": {"r²SCAN+rVV10": 0.75, "rev-vdW-DF2": 0.78, "optB88-vdW": 0.56, "HSE06-D3(BJ)": 0.68, "ωB97M-V": 0.7, "spread": "0.22 eV (29%)"}, "reaction_energy_with_the_by_product_in_the_gas_eV": {"r²SCAN+rVV10": -0.58, "rev-vdW-DF2": -0.49, "optB88-vdW": -0.66, "HSE06-D3(BJ)": -0.73, "ωB97M-V": -0.64, "spread": "0.24 eV (41%)"}, "desorption_barrier_of_the_by_product_eV": {"r²SCAN+rVV10": 0.48, "rev-vdW-DF2": 0.43, "optB88-vdW": 0.55, "HSE06-D3(BJ)": 0.49, "ωB97M-V": 0.5, "spread": "0.12 eV (25%)"}, "vibrations": "calculated", "log10_prefactor_per_second_at_250_C": 10.7}, "log10_rate_of_the_fastest_reaction_per_site_per_second": {"r²SCAN+rVV10": [-12.8, -10.9, -9.5], "rev-vdW-DF2": [-13.1, -11.1, -9.8], "optB88-vdW": [-10.4, -9.0, -7.9], "HSE06-D3(BJ)": [-11.9, -10.2, -8.9], "ωB97M-V": [-12.1, -10.3, -9.1], "spread": [2.7, 2.1, 1.9]}}}, "inhibitor_layers": {"TiN(100)": {"form": "a layer of SiC₇H₂₀N₃ from SiMe(NMe₂)₃, held by C–Ti and N–Ti bonds (SiMe(NMe₂)₃ → SiC₇H₂₀N₃* + ½ H₂)", "doubts": ["Some of these results are doubtful; see the notes after them."], "molecules_in_the_cell": 2, "molecules_per_nm2": 1.1, "height_Å": 5.5, "bonds_to_the_face": {"C–Ti": {"for_each_molecule": 1.0, "mean_Å": 2.22}, "N–Ti": {"for_each_molecule": 2.0, "mean_Å": 2.45}}, "share_of_the_face_hidden_from_above": 0.67, "widest_opening_from_above_Å": 4.4, "widest_opening_with_one_missing_Å": 9.6, "energy_of_adding_the_first_eV": {"r²SCAN+rVV10": -0.92, "rev-vdW-DF2": -0.54, "optB88-vdW": -0.82, "spread": "0.38 eV (41%)"}, "notes_on_the_results": {"doubts": ["By r²SCAN+rVV10 this form wouldn't be taken up in 100 s at 100 Pa and then stay for a second, between 100 and 300 °C, so the layer may not form.", "The program warned of the cell with 1 molecule (density in vacuum).", "The program warned of the cell with 2 molecules (density in vacuum).", "The program warned of the cell with 3 molecules (density in vacuum)."]}}, "Si₃N₄": {"no_layer": "No layer was built, since by r²SCAN+rVV10 the whole molecule leaves within a second even at 100 °C, and no reaction that was found would leave a lasting product within an hour at 1 kPa and up to 400 °C."}}, "precursor_on_a_full_layer": {"TiN(100)": "It wasn't calculated, since this layer isn't shown to stay at any of these temperatures, by any of the methods."}, "precursor_on_a_layer_with_one_molecule_missing": {"TiN(100)": "It wasn't calculated, since this layer isn't shown to stay at any of these temperatures, by any of the methods."}, "comparison": {"about": "These are calculated steps on ideal slabs, and no forecast of whether or where a film grows, even where the methods agree. A rule that we built on such steps called 22 of 50 published cases of selective deposition rightly (44%), where always saying “no selectivity” gets 25. What follows comes from the same states as the rates above. The precursor's uptake is how often an empty site gains it for at least a second. Where the bound molecule stays that long, every collision is assumed to count, less any that a calculated saddle before that state turns back. Otherwise it's the collisions times the chance of its likeliest reaction that leaves its central atom there. It has a range where a product can fall back or carry that atom off, or where the whole molecule, if it ignored its neighbours, would fill most sites but leaves within a second, as the further step that uses that state up takes a second or no time. Where r²SCAN+rVV10 has a by-product leave within that second, its calculated exit is the further step, and gives no range. By our own criterion the inhibitor stays where a lone molecule takes the layer's form within 100 s at 100 Pa, and then can't return to the gas within a second. A form that loses an H to a metal, or an acidic one to a bare metallic nitride's N or a metal's adsorbed O (whose hop to the metal is assumed), stays instead unless it's over 0.2 eV uphill in free energy, with that H adsorbed or gone as H₂ at 0.1 Pa, and always where we lack the H's energy. The layer is then taken to be complete, unless heat removes one of its molecules, or takes one over the top of a scission on a metal (other than a β hydrogen's), within a second, which may only thin it, and the precursor then has no rate. Nor has it where a form that wouldn't last crosses such a top, or loses one of two fragments other than H, sooner than it returns to the gas. Otherwise, where no form stays the surface is taken to be clean, though a few molecules may still break there, and where only another form does, whose layer wasn't calculated, the precursor has no rate. A layer is full by our own cut-off on what a further molecule gains, and a missing molecule's site is as it was before the inhibitor came. Further bonds, cross-links and reactions of a molecule's leftover ligands are left out, and only a few sorts of loss were searched. A form that has given off a by-product is assumed not to return, though on a hydroxylated oxide it might, by taking a neighbouring OH's proton.", "the_inhibitor's_fate": {"TiN(100)": {"r²SCAN+rVV10": ["reacts too slowly to stay", "reacts too slowly to stay", "reacts too slowly to stay"], "rev-vdW-DF2": ["reacts too slowly to stay", "doesn't stay", "doesn't stay"], "optB88-vdW": ["reacts too slowly to stay", "reacts too slowly to stay", "doesn't stay"]}, "Si₃N₄": {"r²SCAN+rVV10": ["reacts too slowly to stay", "reacts too slowly to stay", "reacts too slowly to stay"], "rev-vdW-DF2": ["reacts too slowly to stay", "reacts too slowly to stay", "reacts too slowly to stay"], "optB88-vdW": ["reacts too slowly to stay", "reacts too slowly to stay", "reacts too slowly to stay"], "HSE06-D3(BJ)": ["reacts too slowly to stay", "reacts too slowly to stay", "reacts too slowly to stay"], "ωB97M-V": ["reacts too slowly to stay", "reacts too slowly to stay", "reacts too slowly to stay"]}}, "log10_of_the_precursor's_uptake_on_TiN(100)_over_that_on_Si₃N₄": {"without the inhibitor": {"r²SCAN+rVV10": ["16.6 to 21.8", "13.5 to 17.7", "11.4 to 15.0"], "rev-vdW-DF2": ["14.8 to 18.7", "12.1 to 15.2", "10.2 to 12.9"], "optB88-vdW": ["14.2 to 17.1", "11.6 to 13.9", "9.8 to 11.8"], "spread": [4.7, 3.8, 3.2]}}, "at_250_C": {"the inhibitor": "By r²SCAN+rVV10, on TiN(100) the inhibitor reacts too slowly to stay, and on Si₃N₄ it reacts too slowly to stay.", "without the inhibitor": "By r²SCAN+rVV10, on TiN(100) the precursor is taken up by reacting (Ru(EtCp)₂ → C₁₄H₁₇Ru* + H*, by C–H scission, on the face's metal atoms), at about 10^-3 s⁻¹, or at about 10^1 s⁻¹ if the product of another path (Ru(EtCp)₂ → C₁₄H₁₇Ru* + H*, by C–H scission, with the H going to the face's N), which can fall back, is used up at once. On TiN(100) that holds only if the H that it loses doesn't return. On Si₃N₄ the precursor is taken up by reacting (N–H* + Ru(EtCp)₂ → N–Ru(EtCp)* + EtCpH), at under 10^-10 s⁻¹. On Si₃N₄ part of that reaction's way has no calculated top, so the rate may be too high. On Si₃N₄ that reaction may have an easier way than the one that is given, so the rate may be too low. Its calculated uptake is at least tenfold faster on TiN(100) by all 3 methods."}}, "run_times": {"about": "Measured hours of all the calculations that this pair draws on, most of which other records share. A card is a GPU.", "programs": ["dft", "dft", "PET-MAD-S 1.6.0", "simple-dftd3 1.7"], "r²SCAN+rVV10": {"core_hours": 1482.7, "card_hours": 0.33}, "rev-vdW-DF2": {"core_hours": 85.81}, "optB88-vdW": {"core_hours": 84.14}, "HSE06-D3(BJ)": {"core_hours": 4.76, "card_hours": 0.04}, "ωB97M-V": {"core_hours": 18.13, "card_hours": 0.06}, "searches, and other runs": {"core_hours": 380.97, "card_hours": 0.13}}}